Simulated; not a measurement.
{"formula": "BiTaO4", "space_group": "Pnna", "property": "an insulator's quasiparticle gap, as photoemission measures it", "method": {"name": "G₀W₀, starting from the crystal as relaxed in r²SCAN", "program": "dft", "settings": {"start": "PBE"}, "as_run": ["G₀W₀ from PBE, by the DFT code, on the structure that r²SCAN relaxed in the DFT code, with the screening's full dependence on frequency and without spin–orbit coupling or phonons."], "by_quantity": ["band gap, least direct gap: G₀W₀ from PBE"], "in_general": "One step of many-body perturbation theory corrects a starting functional's band edges for screened exchange and correlation. Excitons, phonons and spin–orbit coupling, which usually lower absorption edges, are left out. Started from r²SCAN it averaged 0.1 eV above 24 simple solids' measured gaps, and started from HSE06 0.3, scattering by 0.2. From r²SCAN, shallow filled d levels left gaps too narrow, by 1.4 eV in CuCl and 0.5 in ZnO, probably partly because our basis is incomplete. The DFT code calculates the quasiparticle levels. Our own scripts extrapolate them in plane waves and k-points, interpolate the corrections onto the crystal's denser bands, and for heavy atoms may estimate spin–orbit coupling from its effect in r²SCAN.", "caveats": ["One step of GW depends on its start. From PBE it usually leaves gaps too narrow, most with shallow filled d levels, or where it more than doubles PBE's gap."]}, "notes": ["G₀W₀ from PBE, by the DFT code, on the structure that r²SCAN relaxed in the DFT code, with the screening's full dependence on frequency and without spin–orbit coupling or phonons."], "caution": "Some of these results are doubtful; see the notes after them.", "structure": {"cell": {"a": 5.66, "b": 11.8, "c": 4.984}, "sites": [["Bi", "4c", 0.25, 0, 0.2209], ["Ta", "4d", 0.6363, 0.25, 0.25], ["O", "8e", 0.0848, 0.0977, 0.9123], ["O", "8e", 0.1435, 0.6959, 0.0059]], "relaxed_in": "r²SCAN", "starting_structure": "a measured one from the Crystallography Open Database"}, "values": {"band_gap_by_G₀W₀_from_PBE_in_eV": 4.42, "least_direct_gap_by_G₀W₀_from_PBE_in_eV": 4.46, "excess_of_the_least_direct_gap_over_the_band_gap_by_G₀W₀_from_PBE_in_eV": 0.04}, "notes_on_the_results": {"notes": ["Band gap by G₀W₀: 4.42 eV, indirect, from Γ to a point near k = (0.19, 0, 0). At their nearest, the two edges' k-points lie 0.21 Å⁻¹ apart. The least direct gap is 4.46 eV, at Γ. Other k-points, in another valley or along a flat band, lie so near an edge in energy that whether the gap is direct is too close to tell. Taken at face value, the valence band is 0.04 eV lower at the zone-boundary point k = (0, 0.5, 0) than at Γ. Here k is in the reciprocal axes of the conventional cell.", "In PBE, G₀W₀'s two edge states lie 3.13 eV apart. With bare exact exchange in place of PBE's exchange and correlation they would lie 12.4 eV apart, so screening takes back 8.0 eV. The quasiparticles' weights Z are 0.74 at the top and 0.81 at the bottom.", "Convergence: 18 k-points, with the screening and the empty bands cut off at 100 eV, give an unconverged 3.96 eV. Extrapolating the mesh, from 8 and 18 points, changes that by 0.00 eV. Extrapolating the basis, by runs with harder PAW files and cutoffs of up to 260 eV on a coarser mesh, and by a remainder that is fitted to higher cutoffs in small cells, changes it by +0.45 eV. An edge lies between the mesh's points, where the correction is interpolated. The numerical error is about ±0.09 eV, mostly from the basis.", "Spin–orbit coupling narrows r²SCAN's gap by 0.27 eV."], "on_the_method": {"caveats": ["An edge lies between the mesh's points, where the correction is interpolated. The numerical error is about ±0.09 eV, mostly from the basis."], "uncertainty_of_the_calculation": {"band gap": "0.09 eV"}}}, "run_times": {"this_calculation": ["G₀W₀@PBE quasiparticle energies with their ground state, 4 runs (24 atoms): from 2.1 min (2 k-points, 860 bands, 100 eV screening cutoff) to 44 min (2 k-points, 1,750 bands, 165 eV screening cutoff) on 4 vCPUs (Intel Xeon), summing to 64 min.", "G₀W₀@PBE quasiparticle energies with their ground state, 2 runs (24 atoms): 10 min (18 k-points, 860 bands, 100 eV screening cutoff) and 14 min (2 k-points, 3,317 bands, 260 eV screening cutoff) on 16 vCPUs.", "r²SCAN single point with band energies (24 atoms, 24 k-points, bands at 7 k-points): 18 s on 4 vCPUs (AMD EPYC).", "r²SCAN+SOC single point with band energies (24 atoms, 24 k-points, with a search for the band edges over many further k-points): 8.2 min on 16 vCPUs (Intel Xeon).", "Together these used 13 vCPU-hours."]}}